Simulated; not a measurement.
{"formula": "ScMg3Rh3", "space_group": "Cmmm", "property": "orbital make-up of the electronic states", "method": {"name": "r²SCAN, with Löwdin's projections of the states", "program": "our DFT code", "known_error": "In our tests on 61 crystals, our DFT code and VASP agreed within 0.05 eV on a centre and 1 point on a share nine times in ten, but another choice of orbitals often changes a share by 10 to 60% of itself, and typically moves a centre by 0.1 eV, or by 0.3 for an early metal's d and 0.7 for a metal's p."}, "notes": ["Our DFT code projects the states on free atoms' orbitals, made orthogonal by Löwdin's method, and our own script averages over energy, so counts and shares are approximate.", "A shell's centre is the mean energy of the middle 80% of its filled states, over all its element's atoms, and its marks are the means around their 10% and 90% points. Its count includes its share of the bonds, so a formally empty shell has one too.", "Energies are from the Fermi level, and states are counted down to −12 eV, or −17 for Sc 3d. A shell may have gaps between its marks, so its centre is a mean and needn't be a level. Weight in a distant band can pull a mark far out, and the centre too.", "Densities of states are of both spins, and are converged to about 5%, except beside narrow peaks and in dips. Those at the Fermi level are averaged over about 0.1 eV, so beside a steep edge they take in its tail.", "The d shell of Sc is wide enough to take in part of the neighbours' states, so its weight in the filled states and at the Fermi level can be too high."], "caution": "Some of these results are doubtful; see the notes after them.", "structure": {"cell": {"a": 8.793, "b": 8.936, "c": 6.185}, "sites": [["Sc", "4i", 0, 0.2371, 0], ["Mg", "4g", 0.2494, 0, 0], ["Mg", "4h", 0.2512, 0, 0.5], ["Mg", "4j", 0, 0.2463, 0.5], ["Rh", "4k", 0, 0, 0.2527], ["Rh", "8m", 0.25, 0.25, 0.2512]], "relaxed_in": "r²SCAN", "starting_structure": "a calculated one from the Alexandria database"}, "values": {"filled_shells": {"Sc 3d": {"electrons_per_atom": 1.8, "centre_eV": -2.34, "lower_mark_eV": -3.9, "upper_mark_eV": -0.6}, "Rh 4d": {"electrons_per_atom": 8.8, "centre_eV": -2.18, "lower_mark_eV": -3.5, "upper_mark_eV": -1.0}}, "states_at_the_fermi_level_per_eV_per_atom": 0.33, "mean_states_per_eV_per_atom_in_ranges_from_the_fermi_level": {"−1.5 to 0 eV": 0.87, "−0.3 to 0 eV": 0.36, "0 to 0.3 eV": 0.32, "0 to 1.5 eV": 0.36}, "shares_at_the_fermi_level_percent": {"Rh 4d": 37, "Sc 3d": 14, "the rest": 50}, "states_at_the_fermi_level_per_eV_per_atom_of_its_element": {"Sc 3d": 0.32, "Rh 4d": 0.28}}, "ground_state": {"method": "r²SCAN", "program": "our DFT code", "energy_above_hull_meV_per_atom": 71, "magnetic_order": "none"}, "notes_on_the_results": {"notes": ["Within 1.5 eV of the Fermi level the density of states, per eV and atom and averaged over about 0.1 eV, is highest (1.93) at −1.35 eV. Within 1.5 eV of the Fermi level it is lowest (0.27) at +0.55 eV.", "The rest of the states lies in shells that aren't named, such as most elements' outer s, or in no orbital, as between the atoms. At the Fermi level it is so large that the named shells are a poor description. Most metals' empty p shells aren't projected on, so their neighbours' counts and shares take in part of that weight."]}, "run_times": {"this_property": ["Our DFT code, r²SCAN single point with density of states (14 atoms, 6×6×6 k-mesh, 11×11×11 k-mesh for the density of states): 75 s on 16 vCPUs (Intel Xeon)."]}}